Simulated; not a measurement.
{"formula": "GaAlAs2", "space_group": "I-42d", "property": "point defect", "of": {"defect": "interstitial As"}, "method": {"name": "HSE06 supercell at one k-point, with the atoms held where r²SCAN left them after a search in PBEsol, and corrected for its size", "program": "VASP 6.6.1, with our DFT code for the band gap and the permittivities, and pydefect 0.10.1 for the correction", "known_error": "This sort of defect wasn't checked systematically, but donors' levels deeper than 0.1 eV were 0.3 eV from measured ones on average, and anion vacancies' 0.5 eV; it binds localised holes less deeply than our study in r²SCAN, by up to 2 eV in the widest gaps."}, "notes": ["VASP then ran HSE06 on six of the defect's structures and on the perfect cell, with the atoms held. Those are the states that were stable in r²SCAN or might become so, and the hybrid hasn't tested any other charge. The valence-band top is the perfect cell's highest level, moved by r²SCAN's step from its k-point to the true top, and the gap of 2.1 eV is HSE06's by our DFT code.", "Only its likeliest places were calculated, so a lower one may have been missed. Only the nearest neighbours are listed, so longer bonds may be left out.", "The remaining notes are on the crystal's structure and ground state.", "The gap in r²SCAN is typically 20 to 30% too narrow, by our tests."], "caution": "Some of these results are doubtful; see the notes after them.", "structure": {"cell": {"a": 5.672, "c": 11.349}, "sites": [["Ga", "4a", 0, 0, 0], ["Al", "4b", 0, 0, 0.5], ["As", "8d", 0.2501, 0.25, 0.125]], "relaxed_in": "r²SCAN", "starting_structure": "a calculated one from the Alexandria database"}, "values": {"host_band_gap_eV": 2.08, "stable_charges": [1, -1], "further_charges_may_be_stable": true, "transition_levels": [{"charges": "+1/-1", "above_valence_band_eV": 0.91, "below_conduction_band_eV": 1.17}]}, "ground_state": {"method": "r²SCAN", "program": "our DFT code", "energy_above_hull_meV_per_atom": 4, "magnetic_order": "none"}, "notes_on_the_results": {"notes": ["Charges from +3 to −3 were calculated, in a supercell of 48 atoms whose images lie 10.6 Å apart. There, at one mean-value k-point, away from Γ, VASP relaxed 24 defect structures with PBEsol, and then, with r²SCAN, the best at each charge that the defect held. A relaxation stops, often at its first step in the second functional, once it is predicted to gain under 4 meV more in the first or 8 meV in the second, and that gain is counted. One that runs out of steps may have up to 50 meV left. The size correction (after Kumagai and Oba) uses a static permittivity of 11.7.", "As the Fermi level rises through the gap, the defect's charge goes from +1 to −1. (+1/−1) lies 0.91 eV above the valence-band top and 1.17 eV below the conduction-band bottom. It takes more than one electron at once, but there the charge 0 lies 0.03 eV higher, so near that a negative U isn't shown.", "Counting from the valence-band top, the study from r²SCAN's energies, in the same gap, has (+1/0) at 0.78 eV; (0/−1) at 0.87 eV. That study's energy at a charge of 0 isn't plain r²SCAN's, whose self-interaction tends to spread a carrier. The trapped hole's energy is taken from its orbital, as calculated in the same structure without that carrier.", "At a charge of −1, it has 1 Ga at 2.33 Å, 1 As at 2.46 Å and 2 Al at 2.50 Å, and one As atom has moved 1.4 Å away from it. At a charge of +1, it has 1 Ga at 2.30 Å and 2 As at 2.44 Å, and one Ga atom has moved 1.0 Å away from it.", "With self-interaction taken out, the study in r²SCAN traps a hole 0.87 eV from the valence-band top, at a charge of 0. Methods can differ by half an eV or more on such a carrier, even on one structure.", "Another form of this crystal is 1 meV per atom lower, so this one may be unstable to a distortion that this supercell can't hold."]}, "run_times": {"this_property": ["Our DFT code, r²SCAN single point (8 atoms, 75 k-points): 6 s on 4 vCPUs (AMD EPYC).", "Our DFT code, HSE06 single point with band energies (8 atoms, 75 k-points, bands at 3 k-points): 44 s on 16 vCPUs (AMD EPYC).", "Our DFT code, r²SCAN single point with band energies (8 atoms, 5×5×5 k-mesh, bands at 4 k-points): 7 s on 4 vCPUs (AMD EPYC).", "Our DFT code, r²SCAN DFPT Γ-point phonons, permittivity and Born charges with their ground state (8 atoms, 75 k-points, 7×7×7 k-mesh for the density and further k-points of its own for the field's response): 45 s on 16 vCPUs (AMD EPYC).", "pydefect, finite-size charge corrections, 34 runs: 2 to 3 s each on 4 vCPUs (AMD EPYC), summing to 77 s.", "Its runs, timed or not, include those on the perfect crystal, and the semilocal search for the defect's structures."]}}